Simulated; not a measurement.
{"step": "H in the O vacancy + H on a nearby anion → the vacancy + H₂, in a cell of charge +2", "site": "a vacancy of O", "place": "0.5 Å into the amorphous Al₂O₃ from interface 1, ZnO(11-20) under amorphous Al₂O₃", "stack": "amorphous Al₂O₃ on ZnO(11-20)", "series": ["the reactions of one O vacancy (at O188, a vacancy of O) in a stack of amorphous Al₂O₃ on ZnO(11-20), by the reagent", "the step H in the O vacancy + H on a nearby anion → the vacancy + H₂, in a cell of charge +2, at the O vacancy of amorphous Al₂O₃ in a stack of amorphous Al₂O₃ on ZnO(11-20), by its depth at interface 1, ZnO(11-20) under amorphous Al₂O₃"], "model": "The clean cell has 253 atoms and is 11.2 × 10.4 Å in the plane. It repeats 13 Å of ZnO and 12 Å of amorphous Al₂O₃, with no vacuum. The periodic stack has 13 Å of ZnO(11-20), at its own lattice, and 12 Å of amorphous Al₂O₃, with two abrupt interfaces and no hydrogen. The glass was melted and quenched between the crystal's faces, with springs to keep the crystal whole, on the learned potential NEP89, and then annealed on the learned potential PET-MAD, while a restraint kept the layers from polarising along the normal. This one was chosen from 8 that r²SCAN relaxed, by their energies, gaps, built-in fields and odd coordinations. r²SCAN aged it by keeping whichever of 210 local disturbances lowered it without ordering the glass further, and relaxed its atoms and its period. One that lowered it by 0.3 eV, at rough settings, wasn't kept. It is one model of many possible local structures. The disorder of so small a cell leaves a built-in field of about 0.7 V/nm in the film, in HSE06, which shifts its levels with depth.", "method": "Plane-wave PAW DFT in our DFT code, with waves that fade out about a cutoff of 510 eV and end at 561, the one k-point (¼, ¼, ¼) and 0.01 eV of Gaussian smearing. A model of springs sketched routes for this step, with its possible partners and the sides from which they meet. A learned potential followed those, and proposed 4 routes. The meta-GGA r²SCAN took a single point at each one's top, and relaxed the ends of the lowest 3, with all atoms free in a fixed lattice. It ran a climbing-image nudged elastic band of five inner images on 1 of them. The screened hybrid HSE06 then relaxed that route's ends and band again. The values in the double range-separated hybrid HISS are single points on HSE06's structures. A charge's periodic images are removed by this study's own solution of Komsa and Pasquarello's model for layered dielectrics. A band edge is the bulk's in the same functional, lined up by the potential in its layer. Every functional's start, top and end were solved with a search for lower electronic states. This is one step at one site of one model, and another mechanism can be lower. The energies have no vibrations, tunnelling or temperature.", "known_errors": "Against 10 measured activation energies of H₂'s reaction with dangling bonds and of the H's loss, with zero-point terms, HSE06 was 0.35 eV off on average (16% of their size). That missed our marks, but beat predicting no change between like cases. The others' mean misses were: HISS 0.36 eV (17%), r²SCAN 0.39 eV (18%). At the Si and Ge of a channel, its barriers counted from H₂ in the gas were on average 0.33 eV too low (21%), and its energies to free an H atom 0.48 eV too high (18%). Some of the measured barriers count from H₂ dissolved in the oxide, which could move that first error by 0.1 eV (6%) either way. Those are all in Si, SiGe, SiC or SiO₂, and no other material's, passivant's or step's energy was checked. In 162 cases drawn at random, a wider search from another seed found a top over 0.1 eV lower in r²SCAN for 11, by up to 1.05 eV (65% of its barrier). In 124 cases, VASP's r²SCAN barrier on the same structures differed by 0.01 eV on average (0.9%).", "notes": ["In r²SCAN another route's end, with the products placed otherwise, lies 0.12 eV under this one's, so the barrier from there is that much higher."], "conventions": "The reaction energy is the end's less the start's. Each is this route's own local minimum, with the reactants or the products side by side, and their lowest form can lie well under it. Atoms keep their numbers in the clean stack, but for added ones and the site's own H, which follow those, and z runs across the layers. Each near atom is given in one periodic image, so a bond may cross the cell's edge. An IAO charge is an atom's charge in our DFT code's intrinsic atomic orbitals. This thin cell's gap is wider than the bulk's, so it can hold a carrier on atoms that it would leave in a thick layer.", "bonds_in_HSE06": {"broken": ["O114–H255", "Al133–H254", "Al135–H254"], "formed": ["O114–Al135", "H254–H255"]}, "barrier_eV": {"HSE06": 0.81, "HISS": 0.88, "r²SCAN": 0.74}, "reverse_barrier_eV": {"HSE06": 0.29, "HISS": 0.36, "r²SCAN": 0.29}, "reaction_energy_eV": {"HSE06": 0.51, "HISS": 0.52, "r²SCAN": 0.45}, "agreement_of_the_functionals": {"spread_of_the_barrier": "0.14 eV, or 17% of HSE06's barrier", "all_give_the_reaction_energy_one_sign": true}, "paths": {"HSE06": {"distance_along_it_angstrom": [0.0, 0.69, 1.3, 1.96, 2.54, 3.09, 3.61], "uncorrected_energy_eV": [0.0, 0.14, 0.34, 0.82, 0.61, 0.53, 0.5], "lengths_angstrom": {"Zn58–H254": [2.9, 3.08, 3.24, 3.36, 3.36, 3.56, 3.7], "O114–Al135": [2.33, 2.61, 2.63, 2.3, 1.96, 1.89, 1.86], "O114–H255": [0.97, 0.96, 0.98, 1.33, 1.73, 1.92, 2.17], "Al133–H254": [1.89, 2.17, 2.36, 2.36, 2.28, 2.39, 2.45], "Al135–H254": [1.65, 1.66, 1.68, 1.84, 1.97, 2.0, 1.99], "H254–H255": [2.26, 1.83, 1.4, 0.88, 0.76, 0.75, 0.75]}}, "r²SCAN": {"distance_along_it_angstrom": [0.0, 0.42, 1.0, 1.45, 2.01, 2.79, 3.58], "uncorrected_energy_eV": [0.0, 0.06, 0.25, 0.4, 0.76, 0.5, 0.44], "lengths_angstrom": {"Zn58–H254": [2.91, 3.02, 3.16, 3.27, 3.35, 3.43, 3.69], "O114–Al135": [2.31, 2.51, 2.69, 2.59, 2.31, 1.91, 1.86], "O114–H255": [0.98, 0.97, 0.97, 1.01, 1.34, 1.84, 2.18], "Al133–H254": [1.87, 2.01, 2.25, 2.36, 2.34, 2.31, 2.44], "Al135–H254": [1.65, 1.65, 1.67, 1.7, 1.84, 1.98, 1.98], "H254–H255": [2.27, 2.04, 1.59, 1.31, 0.88, 0.75, 0.75]}}}, "hydrogen's_vibrations_in_r²SCAN": {"moving_atoms_with_all_others_held": ["H254", "H255"], "harmonic_modes_per_cm": {"start": [675, 812, 1028, 1060, 1784, 3435], "top": ["148i", 472, 960, 1120, 1672, 2478], "end": [348, 458, 650, 860, 1021, 4224]}, "zero_point_energy_to_add_eV": {"barrier": {"H": -0.13, "D": -0.092}, "reverse_barrier": {"H": -0.053, "D": -0.038}, "reaction_energy": {"H": -0.076, "D": -0.054}}}, "rates": {"about": "Estimates as (kT/h) exp(−barrier/kT), with any zero-point term above, and with no entropy or tunnelling. They are for atoms that already lie as at that end, so the supply of a reactant isn't in them. A barrier under 0.15 eV has none, nor has a path with no top between its ends, or an end that is held or that lies over a dip. The isotope ratio is from the harmonic partition functions of the modes above. An error of 0.1 eV is a factor of 18 at 125 °C, and of 6 at 400 °C.", "forward at 125 °C": {"log10_per_second": {"HSE06": 4.3, "HISS": 3.4, "r²SCAN": 5.2}, "spread_in_decades": 1.8, "rate_over_that_with_D_for_every_moving_H": 3.1}, "forward at 400 °C": {"log10_per_second": {"HSE06": 8.1, "HISS": 7.5, "r²SCAN": 8.6}, "spread_in_decades": 1.1, "rate_over_that_with_D_for_every_moving_H": 2.1}, "reverse at 125 °C": {"log10_per_second": {"HSE06": 9.9, "HISS": 9.0, "r²SCAN": 9.9}, "spread_in_decades": 0.9, "rate_over_that_with_D_for_every_moving_H": 2.2}, "reverse at 400 °C": {"log10_per_second": {"HSE06": 11.4, "HISS": 10.8, "r²SCAN": 11.4}, "spread_in_decades": 0.6, "rate_over_that_with_D_for_every_moving_H": 1.9}}, "electrons_in_HSE06": {"gap of ZnO, eV": 2.52, "start": {"iao_charges": {"H254": -0.29, "H255": 0.4, "Al133": 1.21, "Al135": 1.13, "Zn58": 1.49, "O114": -0.87}}, "top": {"iao_charges": {"H254": -0.17, "H255": 0.22, "Al133": 1.27, "Al135": 1.2, "Zn58": 1.48, "O114": -1.03}}, "end": {"iao_charges": {"H254": -0.04, "H255": 0.16, "Al133": 1.27, "Al135": 1.22, "Zn58": 1.49, "O114": -1.05}}}, "ends_in_HSE06": {"start": [{"atom": "H254", "bonds_angstrom": {"Al135": 1.655, "Al133": 1.893}, "bond_angles_degrees": [163.8]}, {"atom": "H255", "bonds_angstrom": {"O114": 0.972}}, {"atom": "Al133", "bonds_angstrom": {"O214": 1.783, "O194": 1.798, "O203": 1.844, "H254": 1.893, "O222": 1.923}}, {"atom": "Al135", "bonds_angstrom": {"H254": 1.655, "O195": 1.763, "O227": 1.786, "O184": 1.823}, "bond_angles_degrees": [96.9, 98.7, 101.7, 104.6, 118.0, 130.5]}, {"atom": "Zn58", "bonds_angstrom": {"O105": 1.925, "O196": 1.958, "O229": 1.971, "O222": 2.144}, "bond_angles_degrees": [81.9, 106.2, 112.3, 114.4, 115.1, 122.8]}, {"atom": "O114", "bonds_angstrom": {"H255": 0.972, "Al134": 1.786, "Zn62": 2.008}, "bond_angles_degrees": [110.6, 110.9, 123.2]}], "end": [{"atom": "H254", "bonds_angstrom": {"H255": 0.751}}, {"atom": "H255", "bonds_angstrom": {"H254": 0.751}}, {"atom": "Al133", "bonds_angstrom": {"O194": 1.753, "O214": 1.768, "O203": 1.798, "O222": 1.866}, "bond_angles_degrees": [90.7, 97.7, 102.3, 119.0, 121.9, 123.3]}, {"atom": "Al135", "bonds_angstrom": {"O195": 1.784, "O227": 1.822, "O184": 1.849, "O114": 1.857}, "bond_angles_degrees": [88.9, 91.2, 91.3, 103.6, 146.6, 152.5]}, {"atom": "Zn58", "bonds_angstrom": {"O105": 1.917, "O196": 1.965, "O229": 1.979, "O222": 2.09}, "bond_angles_degrees": [87.0, 108.8, 112.4, 112.6, 115.5, 117.2]}, {"atom": "O114", "bonds_angstrom": {"Al134": 1.741, "Al135": 1.857, "Zn62": 1.95}, "bond_angles_degrees": [108.4, 114.9, 136.0]}]}, "near_atoms_in_HSE06_angstrom": {"start": {"H255": [-0.92, -0.7, 0.45], "H254": [0.49, 0.9, -0.31], "O114": [-0.76, -1.06, -0.44], "Al135": [1.45, -0.42, -0.05], "O195": [1.03, -1.49, 1.29], "Zn62": [-1.72, 0.02, -1.84], "Al133": [-0.46, 2.53, -0.12], "O214": [-0.92, 2.08, 1.54], "O227": [2.01, -0.8, -1.7], "O203": [-1.55, 1.95, -1.49], "Al134": [-0.77, -2.85, -0.4], "O243": [-1.55, -0.42, 2.47], "O184": [2.95, 0.44, 0.51], "O222": [1.4, 2.92, 0.18], "Al136": [2.55, 2.0, 1.21], "O98": [-0.78, -0.61, -3.4], "O198": [1.8, 1.58, 2.72], "Al178": [0.2, 2.24, 2.93], "Al145": [-2.37, -2.08, 2.11], "O120": [0.84, -3.59, -0.43], "O212": [-3.52, -0.94, 1.06], "O236": [-1.71, -3.29, 0.98], "O218": [3.28, -2.25, 0.54], "Zn58": [2.18, 2.72, -1.8], "O105": [1.16, 1.96, -3.25], "Al143": [1.94, -3.26, 1.01], "Zn57": [2.2, -2.79, -1.87], "O252": [-1.67, -3.28, -1.85], "Zn64": [3.93, -0.04, -1.66], "O194": [-0.53, 4.26, -0.6], "O229": [4.01, 2.02, -1.6], "Al152": [1.11, 4.84, -0.07], "O196": [2.05, 4.68, -1.75]}, "top, those over 0.1 Å from the start": {"H255": [0.0, 0.0, 0.0], "H254": [0.54, 0.64, 0.28], "O114": [-0.48, -1.06, -0.66], "Al135": [1.7, -0.77, 0.04], "O195": [1.01, -1.65, 1.4], "Al133": [-0.59, 2.67, -0.07], "Al134": [-0.72, -2.75, -0.43], "O222": [1.28, 2.81, 0.1], "O218": [3.18, -2.17, 0.48], "O194": [-0.61, 4.39, -0.51]}, "end, those over 0.1 Å from the start": {"H255": [0.06, 0.12, 1.1], "H254": [0.44, 0.7, 0.82], "O114": [-0.27, -1.06, -0.69], "Al135": [1.46, -0.77, -0.05], "O195": [1.04, -1.72, 1.41], "Zn62": [-1.56, -0.06, -1.73], "Al133": [-0.63, 2.72, -0.06], "O214": [-1.0, 2.22, 1.59], "O227": [2.13, -0.81, -1.74], "Al134": [-0.67, -2.74, -0.43], "O184": [2.83, 0.32, 0.52], "O222": [1.23, 2.66, 0.07], "Al136": [2.46, 1.91, 1.16], "O236": [-1.66, -3.21, 0.93], "Al143": [1.96, -3.35, 1.08], "O194": [-0.56, 4.4, -0.57], "Al152": [1.1, 4.92, -0.13]}}, "run_times": ["r²SCAN relaxation in our DFT code (253 atoms): 73 s on 16 vCPUs (AMD EPYC).", "r²SCAN single point with a search for lower states in our DFT code, 4 runs (253 to 254 atoms): 106 to 333 s each on 16 vCPUs (AMD EPYC, AMD EPYC 9755, Intel Xeon).", "sketches of the reaction's routes from a model of springs: 4 s on 2 vCPUs (AMD EPYC).", "searches for saddles and their ends with a learned potential, and not DFT (254 atoms): 98 s on one shared H100.", "r²SCAN single point in our DFT code, 4 runs (254 atoms): 61 to 82 s each on 16 vCPUs (AMD EPYC 9755, Intel Xeon 6975P-C).", "r²SCAN relaxation of a reaction's end in our DFT code, 6 runs (254 atoms): 97 to 278 s each on 16 vCPUs (AMD EPYC, Intel Xeon).", "r²SCAN elastic band in our DFT code (254 atoms): 1,316 s on 16 vCPUs (Intel Xeon).", "HSE06 relaxation in our DFT code (253 atoms): 286 s on 16 vCPUs (AMD EPYC).", "HSE06 single point with a search for lower states in our DFT code (253 atoms): 45 s on one H200.", "HSE06 relaxation of a reaction's end in our DFT code, 2 runs (254 atoms): 248 to 444 s each on 16 vCPUs (AMD EPYC 9R45, Intel Xeon 6975P-C).", "HSE06 elastic band in our DFT code (254 atoms): 3,386 s on 32 vCPUs (AMD EPYC 9755).", "HSE06 single point with a search for lower states in our DFT code (254 atoms): 906 s on 32 vCPUs (AMD EPYC 9755).", "HSE06 single point with a search for lower states in our DFT code, 2 runs (254 atoms): 34 s each on one H100.", "HISS single point with a search for lower states in our DFT code, 2 runs (254 atoms): 700 to 828 s each on 32 vCPUs (AMD EPYC, Intel Xeon).", "HISS single point with a search for lower states in our DFT code (253 atoms): 56 s on one H200.", "HISS single point with a search for lower states in our DFT code (254 atoms): 47 s on one H100.", "r²SCAN displacements of hydrogen in our DFT code, 3 runs (254 atoms): 253 to 694 s each on 16 vCPUs (AMD EPYC 9755, AMD EPYC 9R45, Intel Xeon)."]}